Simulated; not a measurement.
{"formula": "TiWAs4", "space_group": "Cm", "property": "optical response and colour of a metal", "method": {"name": "r²SCAN", "program": "dft", "known_error": "In our tests on 21 metals, its reflectance near 633 nm missed the measured one by 4 percentage points in the median, but by 19 to 28 in copper, TiN and AuAl₂, and in an earlier test by 38 in VN."}, "notes": ["The spectrum is that of independent particles, without local fields or spin–orbit coupling. The free electrons' damping isn't calculated, but taken as 0.1 eV. The transitions between bands are smeared by 0.1 eV, and their lifetimes, which would smooth peaks and dips, are left out.", "A reflectance is a flat surface's at normal incidence, and the colour is that of its mirror reflection in daylight. They and ε are means over polarisations. The film is free-standing and has that mean ε, and the sunlight is AM1.5G. The sphere is far smaller than the wavelength, and a value for a range is a mean over photon energy."], "caution": "The crystal's structure or ground state is in some doubt; see the notes after the results.", "values": {"unscreened_plasma_energy_of_free_electrons_eV": null, "polarisation_of_plasmon_and_onset": "none, as they are those of the mean ε", "lowest_plasmon_eV": null, "interband_onset_eV": null, "reflectance_percent": {"450 nm": 50, "550 nm": 49, "633 nm": 51, "650 nm": 51}, "permittivity_at_633_nm": {"ε1": 19, "ε2": 23}, "interband_ε2": {"0.5 eV": 24, "0.75 eV": 17, "1 eV": 15, "1.25 eV": 16, "1.5 eV": 19, "2 eV": 23, "3 eV": 20, "5 eV": 16}, "colour_CIELAB": {"L*": 76, "a*": 2, "b*": 0, "C*": 2}, "sunlight_absorbed_by_an_opaque_piece_percent": 50, "daylight_through_a_10_nm_film_percent": 19, "width_of_hyperbolic_range_eV": 0.0, "absorption_of_a_small_sphere_in_water_um2_per_um3": {"400 to 700 nm": 7.5, "700 to 1350 nm": 2.6}, "mean_interband_ε2_from_800_to_2500_nm": 17}, "structure": {"cell": {"a": 9.234, "b": 3.352, "c": 7.698, "beta": 119.62}, "sites": [["Ti", "2a", 0, 0, 0], ["W", "2a", 0.3124, 0, 0.3922], ["As", "2a", 0.0116, 0, 0.6632], ["As", "2a", 0.297, 0, 0.7222], ["As", "2a", 0.561, 0, 0.3009], ["As", "2a", 0.7552, 0, 0.0969]], "relaxed_in": "r²SCAN", "starting_structure": "a guess, made by putting other elements into another crystal's structure, and relaxing or resizing it with learned potentials"}, "ground_state": {"method": "r²SCAN", "program": "dft", "energy_above_hull_meV_per_atom": 0, "magnetic_order": "none"}, "notes_on_the_results": {"notes": ["In this method it is a semimetal, whose few free carriers depend on how the Fermi level is smeared. Their plasma energy comes out about 0.9 eV (1.1 perpendicular to the ab plane, 0.9 along b and 0.6 along a), which is too rough to count as a value, and the plasmon gets none either.", "Up to 8 eV, the mean ε₂ of the transitions between bands has local peaks of 23 at 2.7 eV and 23 at 4.1 eV. It is already over 1 at 0.3 eV, the lowest energy that is looked at, so no onset is given.", "At 633 nm, depending on the polarisation, the reflectance runs from 49 to 54%, a contrast of 5 points.", "The absorption of a small sphere of it in water has no strong, clear peak between 0.5 and 5 eV, but rises to 34 μm² per μm³ by 5 eV. The sphere's plasmon needs ε₁ near −3.5 and a small ε₂.", "From 4.11 eV to 4.60 eV, ε₁ is negative for one polarisation and positive for another. But to count as hyperbolic it has to be larger in size than ε₂ in both, and no such range is 0.05 eV wide. Within that stretch it comes nearest at 4.23 eV, where ε is −3.8 + 25i at 5° from a and 3.2 + 20i nearly perpendicular to the ab plane.", "The remaining notes are on the crystal's structure and ground state.", "The ground state's bands, in r²SCAN, touch or overlap only slightly, and that functional can close a real gap."]}, "run_times": {"this_property": ["r²SCAN single point with independent-particle optics (6 atoms, 300 k-points, 85 bands, k·p interpolation between the k-points): 57 s on 4 vCPUs (AMD EPYC)."]}}